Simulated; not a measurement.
{"material": "amorphous SiO₂/largely crystalline HfO₂ with an oxide layer of 75% U and 25% B", "family": "dipole layers between amorphous silica and largely crystalline hafnia", "design": {"dopant": "U", "codopant": "B", "share": 25}, "added_cations_1e14_per_cm2": {"B": 1.81, "U": 5.44}, "method": "Learned potentials made this structure. NEP89 quenched the two films, and PET-MAD relaxed them, and then, with every mass set to 25 u, melted the middle of the stack at 5000 K, held it at 3200 K for 4.5 ps, cooled it to 1400 K in 9 ps and then to 100 K, and relaxed it. r²SCAN at 500 eV (PAW, Γ point, dipole correction) then relaxed it for up to 12 steps, towards 0.12 eV/Å. Atoms tagged 0 stayed where the potentials put them, and those tagged 2 moved as one body. The undoped stacks' and crystalline oxides' values were calculated beforehand in the DFT code, with the same PAW files. A threshold shift is the vacuum step of a blank, which is the same stack with a layer of HfO₂, less this stack's.", "check_against_measurements": "This method missed its check: for six elements, differences between mean shifts were 0.32 V off, where 0.25 was allowed and predicting no change gives 0.44. That supports a large change's direction, and not its size. The other quantities are unchecked. No measured shift was compared for B. No measured shift was compared for U.", "limits": "There is no silicon channel, gate metal or fixed charge, and the layer was put at the interface by hand. The potentials have no explicit long-range electrostatics. PET-MAD's energies favour large dipoles more than r²SCAN's do, so it probably exaggerates differences between layers. The slab's free faces can set its gap. The melt's height is fixed by an assumed volume for each oxide, which the added thickness mostly repeats.", "note": "This is one small glass. Its step scatters from glass to glass by 0.6 to 1.2 V, depending on the layer, so only the mean of many is a prediction. A state's shares are as the DFT code divides it among the atoms, and another division would give other shares.", "zero_of_the_shifts": "The blank only adds HfO₂ to HfO₂, which should shift nothing, yet its vacuum step lies 0.26 ± 0.05 V from that of the stack with no layer, for an unknown cause. So the zero of these shifts is unsure by about that much, and those from the blank were mostly more negative than the measured ones.", "threshold_shift_of_all_cells_V": {"mean": -0.336, "standard_error": 0.064, "cells": 117, "mean_from_the_stack_with_no_layer": -0.076}, "r2SCAN": {"vacuum_step_hafnia_less_silica_eV": 0.272, "slab_gap_eV": 0.867, "highest_filled_state_shares": {"Si": 0.0, "O": 0.95, "Hf": 0.04, "U": 0.0, "B": 0.0}, "lowest_empty_state_shares": {"Si": 0.0, "O": 0.09, "Hf": 0.0, "U": 0.91, "B": 0.0}, "threshold_shift_V": -1.513, "largest_force_left_eV_per_angstrom": 0.795, "dopants": {"B": {"effective_coordination_number": 3.44, "oxygen_bond_angstrom": 1.418, "share_of_its_oxygens_on_Si": 0.0, "share_of_its_oxygens_on_Hf": 1.0}, "U": {"effective_coordination_number": 4.4, "oxygen_bond_angstrom": 2.021, "share_of_its_oxygens_on_Si": 0.03, "share_of_its_oxygens_on_Hf": 0.79}}, "Si_O_Si_bridges": 44, "oxygens_on_one_Si": 8, "O_O_bonds": 0}, "structure_from_the_learned_potentials": {"cell_angstrom": [10.5, 10.5, 30.0], "elements": "Si Si O O O O Si Si O Si Si Si O O Si O O O O O Si Si Si O Si Si O O Si Si O Si O O O O O Si Si O O O O O O O O O O O Si O Si O O O Si O O O Si O O O O O O O O Si Si O O O O O Hf Hf Hf O O O Hf O O O O O Hf O Hf O Hf O O O O Hf O O Hf O Hf Hf Hf O O Hf Hf O Hf O O O O O Hf O O O O O Hf Hf Hf O Hf O Hf O O O O O O Hf O O O O O Hf O Hf O U O B O O O U U O O U O U O O O U O O O O B O O O O O O", "tags": "11101110100010000010101010011111000100001110011001001010010111100110010111211111121212222121212112221222111211222212111221212112221111222222112111111111111111111111111111111", "positions_angstrom": [[0.78, 9.19, 14.39], [8.123, 1.042, 9.155], [1.932, 5.719, 9.563], [2.651, 1.291, 7.208], [2.123, 9.051, 13.453], [9.751, 9.367, 11.731], [3.431, 8.444, 12.693], [8.625, 1.405, 6.098], [8.336, 7.211, 12.441], [2.862, 2.906, 7.138], [1.826, 6.92, 8.491], [10.411, 3.842, 6.048], [3.485, 8.954, 11.141], [6.499, 3.457, 7.371], [7.624, 4.631, 7.415], [4.256, 3.054, 6.217], [7.015, 5.874, 6.592], [8.949, 10.359, 5.676], [7.175, 9.623, 12.465], [7.37, 8.236, 5.55], [10.484, 0.155, 11.006], [3.783, 0.12, 7.245], [2.751, 4.383, 9.973], [3.461, 9.398, 6.214], [8.246, 8.672, 11.707], [7.291, 8.768, 8.756], [8.755, 1.414, 7.741], [5.294, 7.031, 15.475], [0.315, 3.119, 11.394], [8.24, 3.865, 10.123], [0.071, 1.559, 11.853], [4.419, 5.532, 12.354], [2.096, 7.242, 5.345], [6.136, 8.044, 7.866], [7.091, 1.838, 5.612], [4.478, 4.378, 13.511], [9.135, 4.276, 6.961], [0.604, 6.722, 5.832], [6.324, 7.329, 6.402], [3.176, 3.6, 8.596], [5.346, 1.029, 13.066], [9.434, 4.69, 15.66], [7.563, 2.383, 9.907], [7.843, 4.937, 8.979], [9.776, 2.42, 5.466], [7.682, 8.226, 10.229], [1.653, 8.321, 9.257], [1.421, 3.504, 6.631], [3.222, 7.095, 7.668], [9.84, 3.573, 10.181], [3.409, 7.758, 6.19], [8.639, 8.682, 7.797], [7.436, 5.821, 12.464], [4.869, 7.239, 5.681], [10.428, 7.849, 14.237], [10.0, 7.893, 5.567], [8.78, 8.806, 6.148], [1.504, 10.492, 10.44], [7.026, 10.352, 9.004], [7.827, 4.612, 11.473], [5.996, 10.11, 13.506], [5.898, 6.184, 12.172], [1.819, 3.418, 10.903], [5.224, 0.85, 7.021], [3.758, 9.966, 8.706], [10.389, 3.907, 12.754], [3.988, 4.836, 10.925], [0.204, 5.249, 5.212], [0.657, 6.54, 7.449], [2.644, 9.47, 9.854], [5.748, 2.313, 6.499], [9.427, 0.448, 9.856], [3.975, 6.581, 20.253], [0.207, 3.27, 18.546], [8.022, 2.366, 24.783], [6.024, 2.339, 15.987], [5.482, 2.649, 14.164], [9.708, 4.974, 17.677], [0.044, 0.758, 16.282], [8.909, 10.394, 17.01], [5.384, 1.192, 18.578], [2.772, 5.87, 24.777], [5.115, 0.719, 20.586], [10.463, 2.368, 24.726], [3.403, 9.526, 18.585], [8.024, 5.864, 24.778], [2.765, 9.369, 24.78], [10.417, 7.621, 22.769], [9.168, 7.617, 24.356], [7.82, 1.955, 18.676], [6.581, 9.365, 23.256], [7.747, 4.596, 18.123], [9.169, 0.614, 24.358], [6.67, 5.799, 21.001], [7.694, 4.112, 22.966], [5.975, 9.438, 20.868], [6.268, 2.3, 21.064], [3.915, 0.616, 24.356], [5.167, 0.615, 22.771], [7.696, 0.613, 22.97], [9.037, 6.681, 14.985], [5.168, 7.614, 22.769], [3.915, 7.618, 24.353], [3.918, 4.117, 24.358], [3.464, 0.981, 17.978], [9.089, 8.651, 20.945], [1.088, 5.917, 21.23], [1.332, 5.87, 23.25], [7.023, 0.933, 17.002], [1.288, 4.781, 17.155], [6.582, 5.864, 23.255], [7.695, 7.617, 22.968], [5.167, 4.116, 22.773], [10.419, 0.616, 22.77], [5.245, 7.244, 18.254], [10.464, 5.869, 24.723], [5.987, 7.526, 20.146], [2.139, 4.314, 19.34], [1.26, 9.373, 21.047], [2.445, 7.621, 22.962], [2.447, 0.62, 22.964], [9.639, 0.9, 19.808], [6.581, 2.362, 23.256], [1.052, 0.643, 20.211], [1.329, 9.37, 23.251], [9.7, 6.849, 16.964], [1.767, 8.729, 17.84], [10.459, 9.37, 24.725], [1.332, 2.369, 23.253], [2.77, 2.369, 24.782], [1.151, 2.382, 21.151], [3.502, 2.45, 15.054], [3.21, 1.11, 20.051], [8.714, 1.971, 15.88], [5.206, 9.365, 24.723], [9.169, 4.114, 24.353], [5.212, 2.365, 24.73], [5.214, 5.869, 24.729], [8.017, 9.366, 24.789], [2.446, 4.119, 22.966], [1.599, 7.158, 19.107], [0.371, 4.157, 20.585], [10.418, 4.115, 22.768], [8.432, 8.466, 17.577], [10.282, 8.789, 18.591], [10.467, 7.628, 20.394], [4.758, 8.996, 13.479], [1.564, 3.695, 18.152], [8.871, 3.118, 20.4], [3.032, 7.548, 16.837], [0.603, 2.552, 15.246], [6.914, 3.951, 19.812], [9.245, 3.076, 14.311], [1.66, 5.379, 14.604], [9.719, 5.612, 19.615], [4.963, 8.586, 16.286], [7.668, 7.564, 19.125], [3.604, 5.901, 18.539], [6.469, 10.195, 15.042], [7.756, 7.868, 15.757], [10.439, 0.091, 14.34], [2.45, 3.989, 15.409], [6.548, 9.524, 17.553], [5.141, 4.295, 19.204], [7.474, 2.704, 13.548], [3.453, 6.812, 12.687], [8.83, 1.927, 19.608], [1.178, 9.442, 15.986], [1.296, 0.462, 18.066], [4.118, 10.359, 16.316], [7.833, 5.328, 13.936], [3.897, 5.009, 16.876], [2.434, 2.741, 17.467]]}, "structure_after_r2SCAN": {"cell_angstrom": [10.5, 10.5, 30.0], "elements": "Si Si O O O O Si Si O Si Si Si O O Si O O O O O Si Si Si O Si Si O O Si Si O Si O O O O O Si Si O O O O O O O O O O O Si O Si O O O Si O O O Si O O O O O O O O Si Si O O O O O Hf Hf Hf O O O Hf O O O O O Hf O Hf O Hf O O O O Hf O O Hf O Hf Hf Hf O O Hf Hf O Hf O O O O O Hf O O O O O Hf Hf Hf O Hf O Hf O O O O O O Hf O O O O O Hf O Hf O U O B O O O U U O O U O U O O O U O O O O B O O O O O O", "tags": "11101110100010000010101010011111000100001110011001001010010111100110010111211111121212222121212112221222111211222212111221212112221111222222112111111111111111111111111111111", "positions_angstrom": [[0.927, 8.974, 14.398], [8.116, 1.036, 9.151], [1.925, 5.715, 9.559], [2.651, 1.291, 7.208], [2.199, 8.954, 13.377], [9.878, 9.234, 11.654], [3.567, 8.475, 12.643], [8.625, 1.405, 6.098], [8.458, 7.034, 12.382], [2.862, 2.906, 7.138], [1.826, 6.92, 8.491], [10.411, 3.842, 6.048], [3.504, 8.91, 11.069], [6.499, 3.457, 7.371], [7.624, 4.631, 7.415], [4.256, 3.054, 6.217], [7.015, 5.874, 6.592], [8.949, 10.359, 5.676], [7.378, 9.508, 12.472], [7.37, 8.236, 5.55], [10.523, 0.074, 10.955], [3.783, 0.12, 7.245], [2.76, 4.384, 9.957], [3.461, 9.398, 6.214], [8.37, 8.532, 11.676], [7.291, 8.768, 8.756], [8.755, 1.414, 7.741], [5.486, 7.076, 14.917], [0.367, 3.067, 11.309], [8.247, 3.831, 10.103], [0.145, 1.486, 11.822], [4.522, 5.561, 12.284], [2.096, 7.242, 5.345], [6.136, 8.044, 7.866], [7.091, 1.838, 5.612], [4.701, 4.396, 13.424], [9.135, 4.276, 6.961], [0.604, 6.722, 5.832], [6.324, 7.329, 6.402], [3.176, 3.6, 8.596], [5.935, 1.152, 13.136], [9.702, 4.303, 15.3], [7.537, 2.372, 9.878], [7.843, 4.937, 8.979], [9.776, 2.42, 5.466], [7.74, 8.182, 10.201], [1.626, 8.329, 9.22], [1.421, 3.504, 6.631], [3.222, 7.095, 7.668], [9.848, 3.515, 10.132], [3.409, 7.758, 6.19], [8.639, 8.682, 7.797], [7.425, 5.738, 12.425], [4.869, 7.239, 5.681], [10.48, 7.691, 14.222], [10.0, 7.893, 5.567], [8.78, 8.806, 6.148], [1.526, 10.5, 10.356], [7.026, 10.352, 9.004], [7.83, 4.48, 11.497], [6.228, 10.098, 13.495], [5.974, 6.197, 11.942], [1.857, 3.32, 10.785], [5.224, 0.85, 7.021], [3.758, 9.966, 8.706], [10.595, 3.799, 12.707], [3.977, 4.833, 10.918], [0.204, 5.249, 5.212], [0.657, 6.54, 7.449], [2.654, 9.445, 9.824], [5.748, 2.313, 6.499], [9.394, 0.442, 9.895], [4.562, 6.024, 20.135], [0.67, 2.684, 18.138], [8.697, 1.837, 24.527], [6.694, 2.153, 15.854], [6.163, 2.804, 14.146], [10.143, 4.451, 17.344], [0.502, 0.428, 16.53], [9.358, 9.952, 16.99], [5.911, 0.838, 18.324], [3.447, 5.342, 24.521], [5.681, 0.158, 20.336], [11.138, 1.84, 24.47], [4.163, 9.011, 18.43], [8.699, 5.336, 24.522], [3.44, 8.841, 24.525], [11.092, 7.093, 22.513], [9.843, 7.089, 24.1], [8.355, 1.453, 18.593], [7.256, 8.837, 23.0], [8.21, 4.076, 17.96], [9.844, 0.086, 24.102], [7.302, 5.283, 20.796], [8.37, 3.584, 22.71], [6.591, 8.917, 20.684], [6.849, 1.753, 20.818], [4.59, 0.088, 24.1], [5.843, 0.087, 22.515], [8.372, 0.085, 22.714], [9.169, 6.303, 14.827], [5.843, 7.086, 22.513], [4.591, 7.09, 24.097], [4.593, 3.589, 24.102], [3.987, 0.561, 17.742], [9.763, 8.336, 20.751], [1.644, 5.399, 20.957], [2.007, 5.342, 22.994], [7.507, 0.608, 16.871], [1.75, 4.326, 16.874], [7.257, 5.336, 22.999], [8.371, 7.088, 22.712], [5.843, 3.587, 22.517], [11.094, 0.088, 22.514], [5.829, 6.671, 18.114], [11.14, 5.341, 24.467], [6.491, 6.998, 20.063], [2.609, 3.778, 19.012], [1.935, 8.766, 20.819], [3.121, 7.092, 22.706], [3.122, 0.091, 22.708], [10.28, 0.433, 19.576], [7.256, 1.834, 23.0], [1.664, 0.123, 20.181], [2.004, 8.842, 22.995], [9.982, 6.358, 16.716], [2.435, 8.293, 17.678], [11.135, 8.842, 24.469], [2.007, 1.84, 22.997], [3.446, 1.841, 24.526], [1.792, 1.934, 20.915], [4.214, 2.362, 14.92], [3.788, 0.559, 19.894], [9.339, 1.68, 16.052], [5.882, 8.837, 24.468], [9.844, 3.585, 24.097], [5.888, 1.837, 24.474], [5.889, 5.341, 24.473], [8.692, 8.837, 24.533], [3.122, 3.59, 22.71], [2.309, 6.686, 18.888], [0.922, 3.644, 20.305], [11.093, 3.586, 22.512], [8.942, 8.001, 17.512], [10.871, 8.168, 18.38], [10.999, 7.125, 20.238], [4.873, 9.21, 13.262], [2.029, 3.177, 17.808], [9.475, 2.624, 20.229], [3.623, 7.06, 16.704], [1.207, 2.221, 15.016], [7.446, 3.424, 19.669], [9.934, 2.45, 14.235], [2.065, 5.127, 14.423], [10.33, 5.105, 19.262], [5.598, 8.185, 16.338], [8.23, 7.169, 19.085], [4.076, 5.434, 18.39], [6.791, 9.973, 15.018], [7.908, 7.4, 15.834], [10.664, -0.07, 14.451], [3.039, 3.806, 15.113], [6.981, 9.145, 17.494], [5.688, 3.802, 19.059], [8.171, 2.496, 13.54], [3.613, 6.846, 12.669], [9.424, 1.436, 19.453], [1.456, 9.088, 15.962], [1.911, -0.072, 18.08], [4.307, 9.926, 16.149], [7.581, 5.218, 13.93], [4.416, 4.529, 16.684], [2.875, 2.216, 17.154]]}, "run_times": ["melt and quench of 2 cells with the learned potential PET-MAD, 64 runs (173 atoms): 2,401 to 6,276 s each on 4 vCPUs (AMD EPYC, Intel Xeon).", "r²SCAN relaxation, 126 runs (173 atoms): 574 to 7,458 s each on 16 vCPUs (AMD EPYC, Intel Xeon).", "HSE06 single point, 4 runs (173 atoms): 693 to 2,666 s each on 16 vCPUs (AMD EPYC, Intel Xeon)."]}